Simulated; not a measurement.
{"material": "amorphous Sb₁₇Ga₇Se₆₀.₈Te₁₅.₂", "family": "chalcogenide glasses", "design": {"Ge": 0, "As": 0, "Sb": 17, "Si": 0, "Ga": 7, "chalcogens": {"Se": 80, "Te": 20}}, "nominal_atomic_percent": {"Sb": 17, "Ga": 7, "Se": 60.8, "Te": 15.2}, "method": "One small cell of this glass, which a learned potential quenched from the melt. r²SCAN-D3 in the DFT code relaxed the atoms without spin, in a cell whose volume the potential had set, and HSE06 was run on the result. A gap lies between a cell's highest filled and lowest empty levels at Γ. The gap without tail states leaves about four orbitals per hundred atoms out of each band. The formation energy is from the elements' crystals, with no correction. The quench is many orders of magnitude faster than any real melt's, and the glass has no hydrogen or pores, so a deposited film may be denser or lighter. This composition may crystallise or unmix when it is really melted. In tests r²SCAN-D3 lowered the potential's resting cells by 20 to 75 meV/atom, so the potential's structures are approximate. No glass with Sb and without Ge was compared with measurements. In such selenides this potential has given Sb four Se at 2.72 Å, where measured Ge–Ga–Sb–Se glasses have three at 2.58 Å, so this network may be its artefact.", "check_against_measurements": "None of these values has been checked against measurements.", "atoms_in_the_cell": {"Ga": 5, "Sb": 13, "Se": 47, "Te": 12}, "shows_crystalline_order": false, "formation_energy_ev_per_atom": -0.128, "relaxation": {"converged": true, "steps": 20, "energy_change_ev": -3.461, "largest_force_left_ev_per_angstrom": 0.045}, "structure_from_the_learned_potential": {"cubic_cell_side_angstrom": 13.322, "positions_angstrom": {"Ga": [[11.902, 10.698, 3.312], [1.249, 11.723, 5.816], [10.712, 0.106, 5.37], [12.639, 0.359, 8.876], [11.566, 10.259, 7.034]], "Sb": [[9.57, 4.703, 1.544], [2.115, 8.125, 12.829], [5.816, 9.419, 12.93], [1.716, 8.53, 4.188], [8.432, 8.273, 7.121], [1.684, 0.966, 11.631], [6.885, 0.713, 5.709], [2.471, 1.488, 2.34], [2.928, 7.75, 9.365], [8.597, 10.038, 10.253], [5.446, 2.234, 10.442], [11.663, 6.408, 12.429], [11.24, 10.386, 12.825]], "Se": [[3.983, 0.003, 11.008], [7.197, 3.087, 4.595], [0.801, 5.954, 3.284], [3.149, 2.833, 4.852], [0.567, 9.943, 7.231], [10.679, 9.444, 4.965], [7.608, 11.036, 7.494], [12.262, 5.639, 9.255], [8.252, 1.725, 7.761], [10.32, 2.454, 5.069], [11.543, 1.909, 10.406], [7.355, 0.611, 9.621], [3.387, 10.383, 12.844], [0.543, 12.311, 10.368], [5.342, 10.508, 7.05], [0.691, 1.535, 7.256], [10.213, 12.05, 11.192], [6.691, 11.422, 11.544], [3.738, 7.906, 2.604], [4.432, 2.746, 8.02], [0.814, 8.635, 10.635], [3.989, 6.811, 11.568], [6.431, 10.461, 1.892], [10.216, 11.343, 1.677], [7.192, 7.811, 9.326], [2.974, 10.83, 4.443], [8.668, 12.768, 4.292], [9.624, 4.84, 12.282], [9.331, 5.74, 6.658], [9.111, 1.898, 0.987], [1.429, 13.04, 0.577], [0.275, 9.509, 2.154], [12.861, 12.764, 4.297], [10.773, 12.522, 7.65], [2.48, 0.029, 7.11], [1.587, 5.46, 6.662], [9.243, 8.736, 12.448], [2.8, 5.824, 2.068], [11.067, 6.965, 1.59], [0.222, 4.51, 12.75], [3.476, 2.974, 0.376], [6.453, 7.801, 5.176], [10.699, 8.766, 8.75], [6.95, 4.512, 10.183], [3.31, 7.015, 6.192], [7.204, 5.952, 1.713], [4.623, 0.11, 3.119]], "Te": [[8.049, 7.815, 3.231], [6.013, 2.609, 0.329], [12.493, 3.65, 5.463], [6.013, 12.98, 1.083], [5.554, 5.053, 8.146], [12.903, 3.512, 1.708], [4.103, 10.403, 9.243], [11.343, 6.209, 5.175], [10.645, 3.647, 8.831], [4.998, 4.219, 3.942], [11.492, 1.122, 1.007], [1.32, 4.767, 9.181]]}}, "structure_relaxed_by_dft": {"cubic_cell_side_angstrom": 13.322, "positions_angstrom": {"Ga": [[11.785, 10.731, 3.157], [1.274, 11.683, 5.588], [10.846, 0.252, 5.408], [12.701, 0.441, 8.913], [11.612, 10.36, 7.128]], "Sb": [[9.814, 4.689, 1.68], [1.869, 7.802, 13.027], [5.764, 8.695, 12.792], [1.582, 8.636, 4.026], [8.376, 8.43, 6.795], [1.737, 0.848, 11.591], [6.889, 1.139, 5.966], [2.659, 1.195, 2.26], [3.182, 7.227, 9.709], [8.6, 9.972, 9.977], [5.572, 2.533, 10.705], [11.357, 6.347, 12.177], [10.829, 10.258, 12.835]], "Se": [[4.076, 0.105, 10.65], [7.282, 3.394, 4.699], [0.298, 5.512, 3.341], [3.436, 2.627, 5.035], [0.588, 9.884, 6.999], [10.589, 9.673, 5.011], [7.455, 11.478, 7.823], [12.812, 5.87, 9.207], [8.255, 2.302, 7.921], [10.656, 2.62, 4.729], [11.62, 2.159, 10.252], [7.681, 1.196, 9.888], [3.425, 9.976, 13.007], [0.409, 12.254, 10.439], [5.299, 10.694, 7.705], [0.806, 1.571, 7.341], [9.672, 12.024, 11.291], [6.294, 10.922, 11.331], [3.461, 7.526, 2.463], [4.52, 3.022, 8.311], [0.967, 8.369, 10.588], [3.737, 6.228, 12.041], [6.0, 9.758, 1.834], [9.9, 11.159, 1.727], [7.163, 7.784, 8.997], [3.027, 10.725, 4.254], [8.628, 13.083, 4.594], [9.619, 4.445, 12.452], [9.125, 6.063, 5.899], [9.133, 1.764, 1.41], [1.591, 12.858, 0.472], [0.186, 9.561, 2.034], [12.801, 12.746, 4.149], [10.864, 12.649, 7.672], [2.465, 13.3, 6.874], [1.943, 5.518, 6.514], [8.945, 8.519, 12.202], [2.441, 5.337, 2.375], [11.055, 7.056, 1.323], [0.12, 4.698, 12.63], [3.702, 2.787, 0.554], [6.316, 8.372, 5.04], [10.751, 8.885, 8.828], [6.822, 4.834, 10.688], [3.98, 6.421, 5.97], [7.066, 6.054, 1.728], [4.928, 0.085, 3.12]], "Te": [[7.751, 8.131, 2.91], [6.525, 2.295, 0.503], [12.5, 4.044, 5.68], [6.094, 12.905, 0.972], [5.638, 5.39, 8.459], [12.665, 3.278, 1.244], [4.019, 10.758, 10.089], [11.511, 6.767, 5.279], [11.076, 4.004, 8.621], [4.898, 4.29, 4.108], [11.302, 0.993, 0.345], [1.777, 4.649, 8.99]]}}, "run_times": ["a learned potential's quench at 0.5 K/ps in LAMMPS, 4 melts to a run, 4 runs (400 to 401 atoms): 4,272 to 9,099 s each on 4 vCPUs (AMD EPYC).", "a learned potential's quench of 6 small cells in LAMMPS (81 atoms): 324 s on 4 vCPUs (AMD EPYC).", "r²SCAN-D3 relaxation, 6 runs (77 to 81 atoms): 365 to 528 s each on 16 vCPUs (Intel Xeon).", "r²SCAN-D3 single point, 6 runs (77 to 81 atoms): 15 to 23 s each on 16 vCPUs (Intel Xeon).", "HSE06 single point, 6 runs (77 to 81 atoms): 50 to 72 s each on 16 vCPUs (Intel Xeon)."]}